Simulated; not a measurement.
{"property": "XPS core-level shifts at a defect", "host": "monoclinic HfO₂", "formula": "HfO2", "space_group": "P2_1/c", "defect": "C on a site of O next to Nb on a site of Hf", "symbol": "C_O–Nb_Hf(+3)", "charge": 3, "series": ["Core-level shifts of C in monoclinic HfO₂", "Core-level shifts of Nb in monoclinic HfO₂", "Core-level shifts of the host's atoms around a guest on a site of O next to Nb on a site of Hf in monoclinic HfO₂"], "method": "Every value is calculated by DFT, and not measured, in the plane-wave PAW program VASP 6.6.1. The cell has 144 sites, on a lattice from r²SCAN in our DFT code, with one mean-value k-point, a cutoff of 410 eV and the PAW files C, Hf_sv_GW, Nb_sv and O. The start is the lowest state of this charge in an earlier search of many sites, shapes and spins, in r²SCAN and HSE06. Its relaxation is in the meta-GGA r²SCAN, as a closed shell. That state's bonds, charges and core levels are used to choose at most three atoms, within 5.5 Å of the defect. On that structure, r²SCAN, the screened hybrid HSE06 and the GGA PBEsol give each one's binding energy as the difference of two total energies (ΔSCF), without and with a whole core hole. Its electron leaves the cell, the valence electrons relax, and the atoms and the other core electrons are held. The hole has no spin, and there is no spin–orbit coupling. Such an energy holds a constant of the PAW file, so only its shift is given, from a reference in the same supercell. Our own code aligns each cell with the perfect one by its far atoms' core levels, and takes out the potential of a charged defect's images, as Kumagai and Oba's point charges (Phys. Rev. B 89, 195205) in the crystal's calculated static permittivity. Bader charges are from critic2, with the smooth valence density summed in the whole density's basins, so they can differ from all-electron ones. The warm-ups start from neutral atoms' density, which in a charged cell draws a harmless warning from VASP's mixer (BRMIX).", "definitions": "A positive shift is to a higher binding energy. It's that between two peaks of one sample, with one Fermi level, in the limit of few defects. A defect that moves the Fermi level also moves all the peaks together, which isn't counted. A charged defect's own potential is counted, with no screening by free carriers or by a nearby defect of the other sign. The initial-state part is from the Kohn–Sham core level in the ground state, and the screening part is the rest, which is negative where the electrons screen the hole better than at the reference. The final state is the one that an SCF with a closed shell reached, and there are no satellites, widths or intensities. Few atoms lie beside a dilute defect, so a shift doesn't show that its peak could be seen. A small v is a vacancy.", "lab_check": "This method missed its lab check, whose mark was a mean miss of 25%. On 36 shifts of a host's atom with one or two known bonds changed, r²SCAN's mean miss was 0.63 eV, or 56% of the measured shifts' mean size (59% in HSE06 and 52% in PBEsol). Of the 34 that were measured at 0.3 eV or more, it gave 33 the right sign and 1 almost no shift, but it gave the smaller shift of Si–H in silicon the wrong sign. All are lines of O, C, Si, Ge or As, so no metal's line was checked, and none was measured at a lone defect in a bulk crystal. They are of the same bond at a surface, at an interface or in a film, where its strain, screening and charge differ. Our shift was too large in 13 of the 14 where our defect was charged (mostly O–H), and too small in 15 of the 22 where it was neutral. On 6 shifts between two forms of a guest, mostly in heavily doped or implanted samples, r²SCAN's mean miss was 2.55 eV (89%), with every sign right. Most of that miss is from two shifts in SiO₂ between forms of opposite charge, which it made about 2.5 times too large.", "known_error": "In our tests in r²SCAN, a cell about twice as large moved 35 shifts at 16 charged defects by a mean 0.02 eV (1.5% of their mean size) and at most 0.08, and 12 shifts at 6 neutral ones by a mean 0.04 eV (6%) and at most 0.15, at a deep defect in silicon. A cutoff of 600 eV with harder PAW files for the light elements moved 20 shifts by a mean 0.01 eV (0.7%). Like atoms' core levels in the perfect cells differ by up to 0.04 eV, and mostly by under 0.01, so a shift of under 0.1 eV means little. Searching 61 defects again, with three times the random moves, found a lower state at 7 of their 183 stable charges (4%).", "lines": [{"line": "C 1s", "atom": "C1", "which": "the defect's own C", "neighbours_in_r²SCAN": "2 O at 1.50 Å, 1 Nb at 2.02 Å and 2 Hf at 2.38 to 2.79 Å", "Bader_charge_in_r²SCAN_e": 0.13, "against": "the line of C_i(+4) in the same crystal", "shift_eV": {"r²SCAN": -5.64, "HSE06": -5.6, "PBEsol": -5.3}, "agreement_between_methods": "The three methods agree on the sign. They span 0.34 eV, or 6% of their mean size.", "parts_in_r²SCAN_eV": {"initial_state": -4.68, "screening": -0.96}, "alignment_and_images_included_in_r²SCAN_eV": -0.2, "reference_sites_in_r²SCAN": [{"neighbours": "4 O at 1.39 to 1.43 Å and 4 Hf at 2.61 to 2.81 Å", "Bader_charge_e": 2.1}]}, {"line": "Nb 3d", "atom": "Nb2", "which": "the defect's own Nb", "neighbours_in_r²SCAN": "6 O at 1.96 to 2.29 Å and 1 C at 2.02 Å", "Bader_charge_in_r²SCAN_e": 2.55, "against": "the line of Nb_Hf(+1) in the same crystal", "shift_eV": {"r²SCAN": -0.47, "HSE06": -0.61, "PBEsol": -0.39}, "agreement_between_methods": "The three methods agree on the sign. They span 0.22 eV, or 45% of their mean size.", "parts_in_r²SCAN_eV": {"initial_state": -0.46, "screening": -0.01}, "alignment_and_images_included_in_r²SCAN_eV": 0.38, "reference_sites_in_r²SCAN": [{"neighbours": "7 O at 1.93 to 2.24 Å", "Bader_charge_e": 2.83}]}, {"line": "O 1s", "atom": "O3", "which": "the O whose bonds the defect changes most, or one of several such, which is on or near a site of its own, 1.5 Å from the nearest part of the defect", "neighbours_in_r²SCAN": "1 C at 1.50 Å, 1 Nb at 2.12 Å and 2 Hf at 2.33 to 2.51 Å", "Bader_charge_in_r²SCAN_e": -1.17, "against": "the line of O on the same kind of site in the perfect crystal", "shift_eV": {"r²SCAN": 2.3, "HSE06": 2.39, "PBEsol": 2.25}, "shift_from_the_mean_line_of_all_its_sites_eV": {"r²SCAN": 2.06, "HSE06": 2.13, "PBEsol": 2.01}, "agreement_between_methods": "The three methods agree on the sign. They span 0.14 eV, or 6% of their mean size.", "parts_in_r²SCAN_eV": {"initial_state": 2.48, "screening": -0.18}, "alignment_and_images_included_in_r²SCAN_eV": 0.57, "reference_sites_in_r²SCAN": [{"share": 0.5, "neighbours": "4 Hf at 2.14 to 2.25 Å", "Bader_charge_e": -1.35, "shift_from_the_mean_eV": 0.24}, {"is_this_atom's": true, "share": 0.5, "neighbours": "3 Hf at 2.04 to 2.14 Å", "Bader_charge_e": -1.29, "shift_from_the_mean_eV": -0.24}]}], "structure_in_r²SCAN": {"shape": "One C lies between the sites, with 2 O at 1.50 Å, 1 Nb at 2.02 Å and 2 Hf at 2.38 to 2.79 Å. One Nb lies 0.40 Å from a 7-fold site of Hf, with 6 O at 1.96 to 2.29 Å and 1 C at 2.02 Å. Those two atoms are 2.02 Å apart. The site of O that holds C is of kind 2 of 2, which has 3 Hf at 2.04 to 2.14 Å in the perfect crystal.", "largest_force_eV_per_Å": 0.03, "triplet_above_the_closed_shell_at_this_structure_and_k_point_eV": 2.11, "nearest_and_most_shifted_atoms": {"columns": "atom, x, y and z (Å from the defect's middle), Bader charge (e), and initial-state shift (eV; C 1s, Hf 4f, Nb 3d and O 1s) from its own site in the perfect crystal, or for one of the defect's own atoms from its reference", "rows": ["C1 0.878 0.501 0.057 +0.13 -4.68", "Nb2 -0.878 -0.501 -0.056 +2.55 -0.46", "O3 1.184 -0.965 0.062 -1.17 +2.48", "O4 0.442 0.546 1.492 -1.19 +2.47", "O5 -1.198 -1.877 -1.408 -1.29 +1.25", "O6 -2.090 0.703 0.963 -1.29 +1.27", "O7 -1.527 -1.920 1.247 -1.31 +1.03", "O8 -1.548 0.648 -1.608 -1.32 +1.37", "Hf9 2.505 2.193 -0.363 +2.60 +0.43", "O10 3.168 0.726 1.034 -1.32 +0.51", "Hf11 2.053 -0.805 2.218 +2.64 +0.93", "O12 3.484 0.644 -1.606 -1.35 +0.45", "O13 1.188 3.584 0.321 -1.29 +0.56", "O14 -3.835 -1.488 0.290 -1.30 +0.66", "Hf15 -0.100 1.813 -2.692 +2.63 +0.76", "Hf16 -2.781 -3.074 -0.444 +2.65 +0.58", "O17 3.398 -1.965 1.157 -1.34 +0.88"]}, "references": {"C_i(+4)": "One C lies between the sites, with 4 O at 1.39 to 1.43 Å and 4 Hf at 2.61 to 2.81 Å. Of the host's other atoms, these have drawn apart: Hf–O from 2.14 to 2.90 Å, O–Hf from 2.16 to 2.97 Å and Hf–O from 2.14 to 2.81 Å.", "Nb_Hf(+1)": "One Nb lies on a 7-fold site of Hf, with 7 O at 1.93 to 2.24 Å."}, "primitive_cell_Å": ["5.1136 0.0000 -0.0068", "0.0000 5.1816 0.0000", "-0.8647 0.0000 5.2237"], "supercell_matrix": [[-1, 2, -1], [1, 2, 1], [2, -1, -1]], "nearest_image_Å": 12.4}, "run_times": ["r²SCAN relaxation in VASP, with core levels and a triplet's single point, 3 runs (144 to 145 atoms): 564 to 1,096 s each on 16 vCPUs (AMD EPYC, Intel Xeon).", "r²SCAN relaxation of the perfect cell in VASP, with core levels and Bader charges (144 atoms): 341 s on 16 vCPUs (AMD EPYC).", "r²SCAN single point in VASP, and its Bader charges in critic2, 4 runs (144 to 145 atoms): 223 to 472 s each on 16 vCPUs (AMD EPYC, Intel Xeon).", "r²SCAN single points without a core hole and with each, in VASP, from a semilocal warm-up, 4 runs (144 to 145 atoms): 415 to 891 s each on 16 vCPUs (AMD EPYC, Intel Xeon).", "HSE06 single point without a core hole, in VASP, from a semilocal warm-up, 4 runs (144 to 145 atoms): 1,096 to 2,085 s each on 16 vCPUs (AMD EPYC, Intel Xeon).", "HSE06 single point with a core hole, in VASP, from a semilocal warm-up, 7 runs (144 to 145 atoms): 1,254 to 1,771 s each on 16 vCPUs (AMD EPYC, Intel Xeon).", "PBEsol single points without a core hole and with each, in VASP, from a semilocal warm-up, 4 runs (144 to 145 atoms): 272 to 574 s each on 16 vCPUs (AMD EPYC, Intel Xeon).", "PBEsol single point without a core hole, in VASP, from a semilocal warm-up (144 atoms): 222 s on 16 vCPUs (AMD EPYC)."]}